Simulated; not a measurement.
{"formula": "Mg3V2O8", "space_group": "Cmce", "property": "spin–orbit splittings at the band edges", "method": {"name": "r²SCAN with spin–orbit coupling", "program": "dft", "known_error": "In our tests on 11 semiconductors with no atom heavier than tellurium, r²SCAN's split-off energies were typically 5% under the measured ones (in Carrier and Wei, arXiv:cond-mat/0403409), while its gaps are usually too narrow, and its spin splittings have had only one test against measurement (Sakano et al., arXiv:1205.3005)."}, "notes": ["The bands, and so the gap, were made self-consistent with spin–orbit coupling, with no atom moved.", "The crystal has an inversion, which with time reversal keeps every level twofold, so no band's spins are split.", "Coordinates of k are in the reciprocal axes of the conventional cell.", "The remaining notes are on the crystal's structure and ground state.", "In our tests on thirteen oxides of pentavalent V, the gap in r²SCAN was from 13% narrower than the measured one to 30% wider, and more often wider."], "caution": "The crystal's structure or ground state is in some doubt; see the notes after the results.", "structure": {"cell": {"a": 6.031, "b": 11.438, "c": 8.29}, "sites": [["Mg", "4a", 0, 0, 0], ["Mg", "8e", 0.25, 0.1357, 0.25], ["V", "8f", 0, 0.1203, 0.6198], ["O", "8f", 0, 0.0025, 0.2459], ["O", "8f", 0, 0.2481, 0.7264], ["O", "16g", 0.2286, 0.1176, 0.5011]], "relaxed_in": "r²SCAN", "starting_structure": "a calculated one from the Materials Project"}, "values": {"r²SCAN_gap_without_the_coupling_eV": 3.72, "r²SCAN_gap_with_the_coupling_eV": 3.72, "valence_top_at": "zone-boundary point k = (0, 1, 0)", "conduction_bottom_at": "near k = (0.16, 0.99, 0)", "valence_spin_splitting_meV": 0, "valence_spin_splitting_coefficient_α_eV_Å": 0, "conduction_spin_splitting_meV": 0, "conduction_spin_splitting_coefficient_α_eV_Å": 0}, "measured": ["Measured: optical gap 3.85 eV (fundamental absorption boundary, optical absorption)."], "ground_state": {"method": "r²SCAN", "program": "dft", "energy_above_hull_meV_per_atom": 0, "magnetic_order": "none"}, "notes_on_the_results": {"notes": ["Without the coupling, the valence edge at the zone-boundary point k = (0, 1, 0) has three levels within 225 meV. With it, the second pair of levels there lies 138 meV lower than the first, and the third 225 meV lower. The closest fit to one threefold level has a split-off energy of 11 meV. That doesn't count as a value, since unrelated levels can fit so small an energy by chance.", "Without the coupling, the conduction edge isn't a threefold level that lies clear of the other bands, so it gets no split-off energy.", "The remaining notes are on the crystal's structure and ground state.", "Learned potentials relaxed some other structures of this formula and put them higher, and DFT didn't calculate them, so one may still be lower."]}, "run_times": {"this_property": ["r²SCAN+SOC single point with band energies (26 atoms, 45 k-points, with a search for the band edges): 3.8 min on 16 vCPUs (AMD EPYC)."]}}